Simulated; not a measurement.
{"formula": "LaRh6Ga12", "space_group": "R-3m", "property": "electric field gradients and quadrupole couplings", "method": {"name": "r²SCAN", "program": "dft", "known_error": "In our tests on 74 crystals, 83 quadrupole couplings of various elements lay typically 10% from the measured ones, and within 25% four times in five, though small ones can be far off."}, "notes": ["The gradients are for atoms at rest. Vzz is the tensor's principal value of largest size. A coupling is the size of eQVzz/h, for the isotope's tabulated quadrupole moment Q (Stone, IAEA, INDC(NDS)-0833, 2021). A site's number counts its element's sites in the structure's order."], "caution": "Some of these results are doubtful; see the notes after them.", "values": {"sites": {"La": {"Vzz_1e21_V_per_m2": -2.27, "asymmetry": 0.0, "isotope": "139La", "quadrupole_coupling_size_MHz": 11.3, "highest_NQR_line_MHz": 2.42}, "Rh": {"Vzz_1e21_V_per_m2": 3.21, "asymmetry": 0.65}, "Ga1": {"Vzz_1e21_V_per_m2": 6.34, "asymmetry": 0.37, "Vzz_axis": "at 55° to its shortest bond (to Rh)", "isotope": "69Ga", "quadrupole_coupling_size_MHz": 26.2, "highest_NQR_line_MHz": 13.4}, "Ga2": {"Vzz_1e21_V_per_m2": 8.54, "asymmetry": 0.35, "Vzz_axis": "at right angles to c", "isotope": "69Ga", "quadrupole_coupling_size_MHz": 35.3, "highest_NQR_line_MHz": 18.0}}}, "structure": {"cell": {"a": 11.319, "c": 8.556}, "sites": [["La", "3a", 0, 0, 0], ["Rh", "18h", 0.139, 0.861, 0.5875], ["Ga", "18g", 0.3838, 0, 0.5], ["Ga", "18h", 0.0923, 0.9077, 0.3176]], "relaxed_in": "r²SCAN", "starting_structure": "a calculated one from the Alexandria database"}, "ground_state": {"method": "r²SCAN", "program": "dft", "energy_above_hull_meV_per_atom": 66, "magnetic_order": "none"}, "notes_on_the_results": {"notes": ["By Löwdin's projections, Ga1's p orbital along the axis of Vzz holds 0.66 electrons, and the two across it 0.73 each on average; Ga2's p orbital along the axis of Vzz holds 0.57 electrons, and the two across it 0.72 each on average. These counts move charge from anions to cations, so they compare only between sites with like neighbours, and to about 0.03 electron. In our tests an imbalance of under 0.2 electron followed the gradient poorly.", "At La and Rh, a coarser mesh of k-points may change the gradient by up to a quarter, or by 0.04 × 10²¹ V/m² where it is small."]}, "run_times": {"this_property": ["r²SCAN single point with electric field gradients, 2 runs (19 atoms): 30 s (7×7×7 k-mesh) and 37 s (9×9×9 k-mesh) on 16 vCPUs (Intel Xeon).", "r²SCAN single point (19 atoms, 7×7×7 k-mesh): 34 s on 16 vCPUs (Intel Xeon).", "Together these used 27 vCPU-minutes."]}}